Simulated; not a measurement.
{"formula": "Hf4CuZn", "space_group": "P4/mmm", "property": "optical response and colour of a metal", "method": {"name": "r²SCAN", "program": "dft", "known_error": "In our tests on 21 metals, its reflectance near 633 nm missed the measured one by 4 percentage points in the median, but by 19 to 28 in copper, TiN and AuAl₂, and in an earlier test by 38 in VN."}, "notes": ["The spectrum is that of independent particles, without local fields or spin–orbit coupling. The free electrons' damping isn't calculated, but taken as 0.1 eV. The transitions between bands are smeared by 0.1 eV, and their lifetimes, which would smooth peaks and dips, are left out.", "A reflectance is a flat surface's at normal incidence, and the colour is that of its mirror reflection in daylight. They and ε are means over polarisations. The film is free-standing and has that mean ε, and the sunlight is AM1.5G. The sphere is far smaller than the wavelength, and a value for a range is a mean over photon energy. The dip is the lowest clear local minimum from 390 to 750 nm, and its place is only rough.", "The lowest plasmon is taken as the first energy at which ε₁ rises through zero with an ε₂ under 2, or under 5 if that zero is sharp. The strongest peak of energy loss can lie far higher. Over 8 eV ε₁ often grazes zero, so the plasmon can be many eV wide, and another zero could have counted. Its energy hasn't been tested against measurement."], "values": {"unscreened_plasma_energy_of_free_electrons_eV": 3.46, "least_unscreened_plasma_energy_over_polarisations_eV": 2.6, "polarisation_of_plasmon_and_onset": "across c", "lowest_plasmon_eV": 15.59, "interband_onset_eV": null, "reflectance_percent": {"450 nm": 51, "550 nm": 52, "633 nm": 50, "650 nm": 49}, "permittivity_at_633_nm": {"ε1": 5.2, "ε2": 19}, "dip_in_reflectance": {"wavelength_nm": 660, "reflectance_percent": 49}, "interband_ε2": {"0.5 eV": 48, "0.75 eV": 33, "1 eV": 34, "1.25 eV": 29, "1.5 eV": 24, "2 eV": 19, "3 eV": 21, "5 eV": 9.4}, "colour_CIELAB": {"L*": 77, "a*": -1, "b*": -1, "C*": 1}, "sunlight_absorbed_by_an_opaque_piece_percent": 45, "daylight_through_a_10_nm_film_percent": 22, "width_of_hyperbolic_range_eV": 0.0, "absorption_of_a_small_sphere_in_water_um2_per_um3": {"400 to 700 nm": 12, "700 to 1350 nm": 5.4}, "mean_interband_ε2_from_800_to_2500_nm": 32}, "structure": {"cell": {"a": 3.185, "c": 11.265}, "sites": [["Hf", "2g", 0, 0, 0.3394], ["Hf", "2h", 0.5, 0.5, 0.1533], ["Cu", "1a", 0, 0, 0], ["Zn", "1d", 0.5, 0.5, 0.5]], "relaxed_in": "r²SCAN", "starting_structure": "a calculated one from the Alexandria database"}, "ground_state": {"method": "r²SCAN", "program": "dft", "energy_above_hull_meV_per_atom": 2, "magnetic_order": "none"}, "notes_on_the_results": {"notes": ["The free electrons' plasma energy is 3.46 eV (3.8 across c and 2.6 along c). The plasmon is given for light polarised across c, where the crystal conducts best. That polarisation's ε₁ first rises through zero at 0.84 eV, but with an ε₂ of 32 that is too damped to count as a plasmon. The lowest zero that is sharp, or has little loss, is the plasmon at 15.59 eV.", "For light polarised across c, the ε₂ of the transitions between bands is already over 1 at 0.3 eV, the lowest energy that is looked at, so no onset is given. A clear window, in which it stays under 1 just above the plasmon, is looked for only where the plasmon lies under 5 eV.", "At 633 nm, by axis, ε is 7.9 + 18i across c and −0.24 + 21i along c. Depending on the polarisation, it reflects 47% across c and 55% along c, a contrast of 8 points.", "The absorption of a small sphere of it in water has no strong, clear peak between 0.5 and 5 eV, but rises to 51 μm² per μm³ by 5 eV. The sphere's plasmon needs ε₁ near −3.5 and a small ε₂.", "From 1.50 eV to 2.92 eV, ε₁ is negative for one polarisation and positive for another, and that is the widest of several such stretches. But to count as hyperbolic it has to be larger in size than ε₂ in both, and no such range is 0.05 eV wide. Within that stretch it comes nearest at 1.68 eV, where ε is 4.8 + 17i across c and −5.7 + 25i along c."]}, "run_times": {"this_property": ["r²SCAN single point with independent-particle optics (6 atoms, 512 k-points, 128-point k-mesh for the optics, 123 bands, k·p interpolation between the k-points): 48 s on 4 vCPUs (AMD EPYC)."]}}